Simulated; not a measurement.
{"formula": "PtCrSbO6", "space_group": "P4_2nm", "property": "magnetic ordering temperature, exchange couplings and magnons", "method": {"name": "r²SCAN+U (U = 1 eV on Cr) fit to collinear orders' energies, with a classical Monte Carlo", "program": "The DFT code and UppASD 6.0.2", "known_error": "On oxides and fluorides with a U it was mostly too low, and came within a quarter of the measured ordering temperature for 7 of 9 in our first test but only 1 of 11 in a second, where it gave 0.1 to 2 times the measured one, and it was far too high for a ferromagnetic iodide."}, "notes": ["The couplings are from the energies of collinear orders, with the relaxed crystal held. 14 runs were made, in cells of up to 36 atoms. The k-meshes have 24 to 75 points.", "The magnons are from linear spin-wave theory without anisotropy.", "The Curie–Weiss temperature is much rougher than an ordering temperature, and can have the wrong sign where couplings compete.", "A coupling's neighbours are the number of such pairs that an atom of its first site has, on average.", "With the same couplings, quantum spins S would have mean-field and Curie–Weiss temperatures (S + 1)/S times as large as these classical ones.", "With a U the couplings and magnons may still be too strong. Classical spins order too low, which can hide that in the temperature.", "The values leave out spin–orbit coupling.", "The remaining notes are on the crystal's structure and ground state.", "In our tests on oxides, the gap in r²SCAN with a U missed measured ones by 0.5 eV on average, and was about as often too wide as too narrow.", "r²SCAN+U can choose the wrong magnetic order, or give one to a crystal that really has none."], "structure": {"cell": {"a": 4.579, "c": 9.303}, "sites": [["Pt", "2a", 0, 0, 0], ["Cr", "2a", 0, 0, 0.3335], ["Sb", "2a", 0, 0, 0.6657], ["O", "4c", 0.1924, 0.1924, 0.1694], ["O", "4c", 0.1917, 0.1917, 0.4995], ["O", "4c", 0.194, 0.194, 0.8314]], "relaxed_in": "r²SCAN+U (U = 1 eV on Cr)", "starting_structure": "a calculated one from the Alexandria database"}, "values": {"neel_temperature_K": 5.6, "mean_field_temperature_K": 8.9, "curie_weiss_temperature_K": -11, "model_keeps_the_order": true, "magnon_bandwidth_meV": 2.1, "fastest_magnon_speed_km_per_s": 0.73, "slowest_magnon_speed_km_per_s": 0.54, "mean_spins_with_what_they_induce_μB": {"Cr": 3.0}, "chief_couplings": [{"pair": "Cr–Cr", "distance_Å": 4.58, "neighbours": 4, "spins": "opposed", "J_meV": -0.54}, {"pair": "Cr–Cr", "distance_Å": 5.67, "neighbours": 4, "spins": "opposed", "J_meV": -0.11}, {"pair": "Cr–Cr", "distance_Å": 5.67, "neighbours": 4, "spins": "parallel", "J_meV": 0.11}, {"pair": "Cr–Cr", "distance_Å": 6.48, "neighbours": 2, "spins": "parallel", "J_meV": -0.39}]}, "ground_state": {"method": "r²SCAN+U", "program": "dft", "energy_above_hull_meV_per_atom": 0, "magnetic_order": "antiferromagnetic"}, "notes_on_the_results": {"notes": ["They are fitted to E = −Σ J e·e over pairs of unit vectors, so a positive J favours parallel spins. There are 5 couplings, out to 9.3 Å, which take in those of longer bonds. Of the couplings, 1 is too small to tell from none, and taken as none. The fit has no separate term for 4 bonds within that reach. The fit misses the energies by 0.01 meV per spin, where those energies span 2.6 meV per spin.", "All of one atom's couplings add up to: Cr +2.29 meV. In such a sum each counts as positive where it favours this order. In the model, parallel spins lie 2.6 meV per spin above this order, with the structure held.", "In the model this order is stable against every small turn, so no spiral, canting or other order lies lower."]}, "run_times": {"this_property": ["r²SCAN+U single point, 9 runs (spin-polarised): from 23 s (18 atoms, 75 k-points) to 49 s (36 atoms, 32 k-points) on 4 vCPUs (AMD EPYC), summing to 5.7 min.", "r²SCAN+U single point, 5 runs (36 atoms, spin-polarised): from 20 s (24 k-points) to 29 s (32 k-points) on 16 vCPUs (AMD EPYC), summing to 2.1 min.", "UppASD, classical Heisenberg Monte Carlo temperature scan with the model's ground state and spin waves (4 spins and 28 couplings per cell, supercells of some thousands of spins): 21 s on 16 vCPUs (AMD EPYC).", "Together these used 62 vCPU-minutes."]}}